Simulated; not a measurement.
{"formula": "CaFe2Sb2(PO4)6", "space_group": "R-3", "property": "Bader charges", "method": {"name": "r²SCAN+U (U = 2.5 eV on Fe), with Bader's analysis of the density", "program": "our DFT code", "known_error": "In our tests on over 100 crystals, our DFT code's and VASP's mean charges of an element differed by 0.01 e in the median, and by about 0.3 e at most, in perchlorates, where our DFT code's match a calculation with all the electrons."}, "notes": ["Sites are numbered by element in the order of the structure's list, and are given only where an element's atoms differ by 0.05 e or more.", "A Bader charge is not an oxidation state: in a salt it's usually smaller, and in an alloy it also counts how the atoms share the space.", "Our own script averages the atoms' charges, and gives any maximum of the density on a bond between two like atoms of a non-metal or metalloid to those atoms.", "The values leave out spin–orbit coupling.", "The remaining notes are on the crystal's structure and ground state.", "In our tests on oxides, the gap in r²SCAN with a U missed measured ones by 0.5 eV on average, and was about as often too wide as too narrow.", "r²SCAN+U can choose the wrong magnetic order, or give one to a crystal that really has none."], "structure": {"cell": {"a": 8.283, "c": 22.412}, "sites": [["Ca", "3a", 0, 0, 0], ["Fe", "6c", 0, 0, 0.147], ["Sb", "6c", 0, 0, 0.351], ["P", "18f", 0.0028, 0.2924, 0.7498], ["O", "18f", 0.0087, 0.8055, 0.1928], ["O", "18f", 0.0337, 0.1985, 0.0843], ["O", "18f", 0.0828, 0.2255, 0.6978], ["O", "18f", 0.0873, 0.2219, 0.4008]], "relaxed_in": "r²SCAN+U (U = 2.5 eV on Fe)", "starting_structure": "a calculated one from the Materials Project"}, "values": {"mean_charges_e": {"Ca": 1.71, "Fe": 2.09, "Sb": 3.27, "P": 3.9, "O": -1.49}, "charges_of_unlike_sites_e": {"O1": -1.5, "O2": -1.53, "O3": -1.48, "O4": -1.47}, "mean_basin_volumes_Å3": {"Ca": 13.0, "Fe": 7.5, "Sb": 8.5, "P": 2.8, "O": 15.4}}, "ground_state": {"method": "r²SCAN+U", "program": "our DFT code", "energy_above_hull_meV_per_atom": 0, "magnetic_order": "antiferromagnetic"}, "notes_on_the_results": {"notes": ["The basins leave out 3% of the cell, where the density is under 0.001 electrons per bohr³."]}, "run_times": {"this_property": ["Our DFT code, r²SCAN+U single point with Bader charges (35 atoms, 98 k-points, spin-polarised): 70 s on 16 vCPUs (AMD EPYC)."]}}